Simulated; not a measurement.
{"formula": "W3IrB3", "space_group": "Cmcm", "property": "optical response and colour of a metal", "method": {"name": "r²SCAN", "program": "dft", "known_error": "In our tests on 21 metals, its reflectance near 633 nm missed the measured one by 4 percentage points in the median, but by 19 to 28 in copper, TiN and AuAl₂, and in an earlier test by 38 in VN."}, "notes": ["The spectrum is that of independent particles, without local fields or spin–orbit coupling. The free electrons' damping isn't calculated, but taken as 0.1 eV. The transitions between bands are smeared by 0.1 eV, and their lifetimes, which would smooth peaks and dips, are left out.", "A reflectance is a flat surface's at normal incidence, and the colour is that of its mirror reflection in daylight. They and ε are means over polarisations. The film is free-standing and has that mean ε, and the sunlight is AM1.5G. The sphere is far smaller than the wavelength, and a value for a range is a mean over photon energy.", "The lowest plasmon is taken as the first energy at which ε₁ rises through zero with an ε₂ under 2, or under 5 if that zero is sharp."], "structure": {"cell": {"a": 3.209, "b": 8.648, "c": 11.154}, "sites": [["W", "4c", 0, 0.0006, 0.25], ["W", "8f", 0, 0.2845, 0.6154], ["Ir", "4a", 0, 0, 0], ["B", "4c", 0, 0.2927, 0.25], ["B", "8f", 0, 0.4085, 0.1119]], "relaxed_in": "r²SCAN", "starting_structure": "a guess, made by putting other elements into another crystal's structure, and relaxing or resizing it with learned potentials"}, "values": {"unscreened_plasma_energy_of_free_electrons_eV": 4.02, "least_unscreened_plasma_energy_over_polarisations_eV": 3.63, "polarisation_of_plasmon_and_onset": "along c", "lowest_plasmon_eV": null, "interband_onset_eV": null, "reflectance_percent": {"450 nm": 54, "550 nm": 61, "633 nm": 61, "650 nm": 61}, "permittivity_at_633_nm": {"ε1": -1.0, "ε2": 30}, "interband_ε2": {"0.5 eV": 80, "0.75 eV": 60, "1 eV": 52, "1.25 eV": 46, "1.5 eV": 36, "2 eV": 30, "3 eV": 17, "5 eV": 12}, "plasmonic_quality_−ε1/ε2_at_633_nm": 0.03, "colour_CIELAB": {"L*": 82, "a*": -1, "b*": 5, "C*": 6}, "sunlight_absorbed_by_an_opaque_piece_percent": 37, "daylight_through_a_10_nm_film_percent": 16, "width_of_hyperbolic_range_eV": 0.0, "absorption_of_a_small_sphere_in_water_um2_per_um3": {"400 to 700 nm": 12, "700 to 1350 nm": 3.4}, "mean_interband_ε2_from_800_to_2500_nm": 53}, "ground_state": {"method": "r²SCAN", "program": "dft", "energy_above_hull_meV_per_atom": 55, "magnetic_order": "none"}, "notes_on_the_results": {"notes": ["The free electrons' plasma energy is 4.02 eV (3.7 along a, 3.6 along b and 4.6 along c). The plasmon is given for light polarised along c, where the crystal conducts best. That polarisation's ε₁ first rises through zero at 3.45 eV, but with an ε₂ of 10 that is too damped to count as a plasmon. That polarisation has no plasmon up to 24 eV.", "For light polarised along c, the ε₂ of the transitions between bands is already over 1 at 0.3 eV, the lowest energy that is looked at, so no onset is given.", "At 633 nm, by axis, ε is 7.1 + 30i along a, −2.4 + 31i along b and −7.7 + 29i along c. Depending on the polarisation, it reflects 57% along a, 62% along b and 65% along c, a contrast of 7 points by the unrounded values.", "The absorption of a small sphere of it in water has no strong, clear peak between 0.5 and 5 eV, but rises to 36 μm² per μm³ by 5 eV. The sphere's plasmon needs ε₁ near −3.5 and a small ε₂.", "From 4.85 eV to 6.90 eV, ε₁ is negative for one polarisation and positive for another, and that is the widest of several such stretches. But to count as hyperbolic it has to be larger in size than ε₂ in both, and no such range is 0.05 eV wide. Within that stretch it comes nearest at 5.31 eV, where ε is −3.6 + 12i along a, 3.6 + 11i along b and 3.8 + 12i along c."]}, "run_times": {"this_property": ["r²SCAN single point with independent-particle optics (14 atoms, 450 k-points, 225-point k-mesh for the optics, 162 bands, k·p interpolation between the k-points): 2.3 min on 4 vCPUs (AMD EPYC)."]}}